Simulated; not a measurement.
{"formula": "ZrFe6Ge4", "space_group": "R-3m", "property": "magnetocrystalline anisotropy and orbital moments", "method": {"name": "r²SCAN with spin–orbit coupling, in the projected form, by second variation, summed by tetrahedra, without the spins' canting", "program": "dft", "known_error": "On 20 ferromagnetic metals in our tests, given their measured structures and orders, it had the measured easy direction for 16 and the anisotropy constant within a factor of two for 10, but another order can reverse its sign. r²SCAN has no unique form for spins that can tilt. On 60 random magnets with small cells, in the DFT code but with smearing, older PAW data and coarser k-meshes, the spin–orbit part in its multicollinear form, which we trust less, differed from the projected form's by a median of 21%, and had the other sign for 6."}, "notes": ["The anisotropy is for 0 K, and includes the dipolar energy. We haven't tested the orbital moments against measurements.", "An element's sites are numbered as they come in the structure.", "The remaining notes are on the crystal's structure and ground state.", "r²SCAN puts the magnetic metals Cr, Fe and Co too low in energy beside many of their compounds, so one that has been made can seem unstable, most of all where that element is among its competing phases.", "r²SCAN can give a metal moments that are too large, or that the real one lacks, and can choose the wrong order."], "structure": {"cell": {"a": 5.095, "c": 20.052}, "sites": [["Zr", "3a", 0, 0, 0], ["Fe", "18h", 0.1631, 0.8369, 0.4367], ["Ge", "6c", 0, 0, 0.131], ["Ge", "6c", 0, 0, 0.3329]], "relaxed_in": "r²SCAN", "starting_structure": "a calculated one from the Materials Cloud three-dimensional crystals database, as copied in the data set Massive Atomic Diversity"}, "values": {"anisotropy_constant_MJ_per_m3": -0.35, "anisotropy_energy_meV_per_magnetic_atom": -0.054, "easy_plane_at_right_angles_to": "c", "direction_is_clear_of_the_k_point_error": true, "orbital_moments_μB": {"spins along c": {"Fe": 0.063, "Ge1": -0.003}, "spins along a": {"Fe": 0.063, "Ge1": 0.0}}}, "ground_state": {"method": "r²SCAN", "program": "dft", "energy_above_hull_meV_per_atom": 4, "magnetic_order": "antiferromagnetic"}, "notes_on_the_results": {"notes": ["In the calculated order, spins are parallel out to 3.91 Å, and opposed in all of the Fe–Fe pairs at 4.14 Å and in none at 4.41 Å. The real crystal's pattern can be another.", "Spin–orbit coupling is added to the collinear state by second variation. In r²SCAN the spin moments within atomic spheres are Fe ±2.73, Ge1 ±0.07 μB.", "The spins lie in the plane at right angles to c. Along c they cost 0.054 meV per magnetic atom more, so K = −0.346 MJ/m³, to within about 0.004 from the k-points and how they are summed.", "In meV per magnetic atom, the energy along a less that along c is made of +0.079 from spin–orbit coupling in second variation with smearing, +0.001 from removing the smearing and −0.133 from the dipolar fields between the atoms (without a sample's shape). Half the change in each element's spin–orbit energy is Zr −0.011, Fe +0.118, Ge −0.029. That splits what two elements cause together equally between them, and would add up to the first part if second order were exact.", "Orbital moments are means over a site's atoms, projected on orthogonalised (Löwdin) atomic orbitals, in second variation, and positive where parallel to the atom's spin.", "The dipolar part is summed over the spin density of the run without spin–orbit coupling. It leaves out each atom's field on itself, taking an atom to be all the points that lie nearest to it.", "In its projected form, r²SCAN sees the spin density only along the direction that is being tested, so a tilt of the spins away from that direction has no exchange field. Symmetry lets the spins cant when they lie along some of these directions. The projected form leaves out the energy of that canting, which can exceed the whole anisotropy, and reverse its sign.", "The finest k-mesh has 1,352 points. The directions' energies are summed on it by tetrahedra, which have no smearing but converge more slowly with the k-mesh. The density, the spin and orbital moments and the elements' shares have a Gaussian smearing of 0.1 eV. The PAW data and the cutoff, of 561 eV, are the defaults of the DFT code."]}, "run_times": {"this_property": ["r²SCAN single point (22 atoms, 169 k-points, spin-polarised): 3.1 min on 8 vCPUs (Intel Xeon).", "NumPy and SciPy, dipolar sum over the spin density: 30 s on 8 vCPUs (Intel Xeon).", "r²SCAN single point with force-theorem magnetic anisotropy, continued from the converged state, 2 runs (22 atoms, 169 k-points, spin-polarised): 7.1 min and 23 min (1,352-point k-mesh for the non-self-consistent bands) on 8 vCPUs (Intel Xeon).", "Together these used 4.5 vCPU-hours."]}}